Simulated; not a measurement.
{"material": "amorphous Al₄₄Si₂₆B₁₈Mg₁₂ oxynitride with 8% N", "nominal_atomic_percent": {"Al": 17.53, "B": 7.17, "Mg": 4.78, "N": 4.81, "O": 55.34, "Si": 10.36}, "how_its_cells_were_made": "The learned potential PET-MAD-S 1.6 cooled 6 melts of about 100 atoms (starting temperature 4000 to 4400 K) at 110 to 120 K/ps, with its pressure corrected to DFT's, to 45% of their starting temperature, and then to 300 K in a few ps. VASP, in r²SCAN+rVV10 without spin, then relaxed each glass's atoms and volume at 0 K. Springs kept the hot anions from pairing. So fast a quench leaves more disorder than a real glass has, and the composition may really crystallise or unmix.", "cell": "Number 5 of 6. One cell's values scatter about the glass's.", "atoms_in_the_cell": {"Al": 17, "B": 7, "Mg": 5, "N": 4, "O": 55, "Si": 10}, "structure": {"method": "A learned potential's quench, last relaxed in r²SCAN+rVV10 by our DFT code.", "cubic_cell_side_angstrom": 10.372, "positions_angstrom": {"Al": [[3.13, 2.11, 9.48], [0.36, 4.12, 0.06], [1.08, 1.27, 1.11], [9.43, 3.61, 7.69], [5.25, 4.66, 10.09], [3.2, 0.37, 5.14], [1.36, 7.78, 8.43], [4.74, 5.28, 6.79], [6.56, 7.56, 8.95], [6.79, 7.61, 6.4], [1.41, 5.53, 6.84], [10.01, 0.49, 7.56], [7.92, 4.52, 0.03], [3.08, 3.58, 1.62], [6.78, 10.36, 6.6], [1.94, 6.52, 1.86], [5.45, 9.06, 3.83]], "B": [[5.89, 1.02, 9.23], [0.02, 9.62, 9.85], [5.71, 1.35, 4.26], [7.82, 9.75, 2.59], [2.3, 0.33, 7.59], [8.92, 7.78, 9.31], [0.86, 1.45, 3.81]], "Mg": [[8.79, 5.71, 5.39], [9.35, 3.43, 2.58], [6.45, 7.43, 1.47], [0.1, 9.21, 2.38], [0.75, 2.97, 5.6]], "N": [[9.44, 0.25, 9.33], [10.25, 8.26, 9.38], [4.35, 5.49, 5.03], [1.19, 9.81, 7.13]], "O": [[8.6, 7.72, 5.86], [1.85, 4.54, 5.41], [7.85, 3.52, 6.96], [3.09, 3.65, 3.33], [10.13, 4.87, 6.67], [4.63, 1.22, 9.43], [9.42, 5.25, 3.56], [8.26, 6.81, 8.65], [6.57, 3.66, 9.29], [3.42, 0.59, 6.84], [1.83, 1.42, 4.8], [0.84, 9.96, 0.52], [2.8, 9.04, 4.96], [6.84, 6.21, 5.25], [1.56, 3.63, 9.16], [2.96, 8.29, 8.9], [8.15, 7.29, 2.32], [6.44, 1.24, 5.36], [7.9, 8.53, 10.09], [4.64, 0.37, 4.06], [5.9, 2.26, 3.26], [6.74, 8.93, 7.73], [2.02, 0.99, 8.73], [0.23, 8.91, 4.75], [0.33, 7.25, 2.09], [2.37, 6.2, 3.46], [5.35, 7.37, 3.27], [6.74, 0.56, 10.19], [2.66, 2.04, 0.86], [6.5, 9.53, 2.48], [10.24, 2.16, 7.14], [1.92, 4.89, 1.01], [4.89, 3.81, 1.31], [3.86, 3.73, 9.43], [5.33, 8.04, 10.2], [0.1, 2.71, 1.12], [5.25, 3.64, 7.02], [6.59, 5.77, 0.21], [5.75, 6.58, 7.58], [6.22, 8.99, 5.38], [3.11, 5.2, 7.48], [10.24, 2.36, 3.96], [8.56, 9.66, 3.75], [3.88, 5.96, 9.82], [8.71, 10.27, 6.33], [6.52, 1.37, 7.94], [0.96, 0.59, 2.76], [6.28, 4.92, 3.14], [9.43, 5.23, 1.0], [7.55, 3.41, 1.52], [1.36, 6.0, 8.81], [8.61, 10.18, 1.52], [9.26, 3.95, 9.37], [2.98, 7.69, 1.13], [1.37, 7.3, 6.6]], "Si": [[6.15, 3.54, 2.34], [9.04, 9.11, 5.2], [2.94, 4.96, 4.28], [2.67, 4.91, 9.06], [3.76, 7.63, 10.11], [9.37, 6.29, 2.3], [6.54, 3.08, 7.73], [5.66, 6.01, 4.16], [8.14, 10.18, 10.28], [1.48, 8.75, 5.81]]}}, "density": {"method": "The volume that VASP's r²SCAN+rVV10 gave after the learned potential's quench.", "known_error": "It was 4% from the measured density (root mean square) in 45 oxide glasses and dense films.", "g_per_cm3": 2.79}, "thermal_conductivity": {"method": "Calculated by the harmonic theory of Allen and Feldman, in r²SCAN+rVV10 without spin, by our plane-wave PAW DFT code. That relaxed the cell's atoms again at its volume, to 0.003 eV/Å, and found its force constants by perturbation theory, at 500 eV and Γ. They were interpolated to 4×4×4 wavevectors, with the long-ranged forces of the Born charges. A mode's diffusivity sums its couplings to the others by the heat flux, and we gave that sum's delta function a Gaussian's standard deviation of 1.6 meV, which is four spacings of the lower half of the modes. The modes have Bose–Einstein statistics, and the structure is frozen at every temperature. Anharmonicity, the long free paths of sound waves, any electrons' heat and a film's interfaces are left out.", "known_error": "It usually reads low, and it failed its check on films. For about 55 bulk oxide glasses at room temperature, it gave a median 0.8 of the measured value, and 0.65 to 1.1 for eight in ten. About a quarter of those were measured as diffusivities, which we multiplied by our own heat capacities. For 19 oxide and nitride films the median was 0.8 too, but that range was 0.5 to 1.6, and it predicted the changes between one laboratory's films no better than assuming none. In–Zn and In–Ga–Zn oxides read 0.45 to 0.75, and no oxide of Hf or Zr could be checked. Other temperatures are nearly unchecked, and the cold values can be much lower still, as Si₃N₄'s was at 100 K.", "at_300_k_w_per_m_k": 1.11, "along_x_y_and_z_at_300_k_w_per_m_k": [1.17, 1.04, 1.13], "by_temperature_w_per_m_k": {"100 K": 0.483, "150 K": 0.722, "200 K": 0.896, "250 K": 1.02, "300 K": 1.11, "400 K": 1.23, "500 K": 1.3, "600 K": 1.35}}, "dielectric_response": {"method": "Perturbation theory in r²SCAN+rVV10 by our DFT code, on a shifted 2×2×2 mesh, with the ions' part from the harmonic modes at Γ. One soft mode can dominate that part in a cell.", "known_error": "These weren't themselves checked against measurements. In 356 oxide cells both constants were a median 2% above those of a method in VASP, whose static constant erred by about 25% against measured oxides. That one was 1.6 to 1.8 times too high for five of nine films with much La or Zr, and only 0.4 to 0.6 of the four highest measured constants, those of Nb₂O₅, SrTa₂O₆, LaLuO₃ and a bismuth borate.", "electronic_dielectric_constant": 2.65, "static_dielectric_constant": 6.84, "mean_born_charges_e": {"Al": 2.77, "B": 2.11, "Mg": 2.08, "N": -2.01, "O": -1.74, "Si": 3.13}}, "run_times": ["r²SCAN+rVV10 relaxation, perturbation theory with a field and Allen–Feldman sums in our DFT code (98 atoms): 342 s on 16 vCPUs (AMD EPYC)."]}